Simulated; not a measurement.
{"title": "The residual resistivity of TiN (rock salt) with Mo on sites of Ti, 2.9 for each 100 of all its sites, which is 6% of its Ti sites", "composition, at.%": {"Ti": 47.1, "N": 50.0, "Mo": 2.9}, "the perfect crystal": "TiN (rock salt), Fm-3m (225)", "series": ["The residual resistivity of TiN (rock salt) with Mo on sites of Ti", "The residual resistivity of TiN (rock salt) with defects, about 3 for each 100 of all the crystal's sites", "The residual resistivity of nitrides with Mo on sites of the other element, about 3 for each 100 of all the crystal's sites"], "method": "The Kubo–Greenwood formula, summed by our own script on the levels and velocities of plane-wave PAW DFT in VASP 6.6.1, in r²SCAN, PBEsol and LDA, all on structures that PBEsol relaxed at 520 eV on 2×2×2 k-points. Each method has one self-consistent run on each cell, on 8 other inequivalent k-points, at 400 eV, with a Gaussian smearing of 0.1 eV and the PBE PAW datasets N, Ti_pv and Mo. The runs have no spin, and no moments were tried. A periodic cell conducts perfectly by itself, so each one's conductivity, as a mean over directions, was summed with an added scattering rate η of 0.1 to 0.5 eV (a Lorentzian's half width), and fitted to 1/(ρ + aη) + cη. The result is the cells' mean ρ, and the extrapolation is our own. The atoms are at rest, so it leaves out phonons, as well as grain boundaries, surfaces, spin–orbit coupling and localisation beyond the cell.", "structures found by": "Three supercells of different shapes each had 104 Ti and 104 N sites. In each, 6 random Ti atoms were replaced by Mo. Each cell was shaken and relaxed on the learned potential PET-MAD, and PBEsol then relaxed its atoms and its cell. The disorder is frozen in, and wasn't annealed. We didn't calculate whether the crystal would hold so much, or would hold it in this form, so a real film may instead have other defects, clusters or a second phase.", "our tests": "We compared about 680 of our results with about 3 defects for each 100 sites, in PBEsol, with the dilute limit by another method and program, which they needn't match exactly. In hosts with ample carriers, about 530 defects with no spin gave a median of 0.99 times that limit, with four fifths between 0.78 and 1.22 times, and all between 0.3 and 2.5. Another 70 weak scatterers, whose limit is under 5 µΩ·cm, gave 0.8 to 2.3 times, and 34 that were run with spin 0.2 to 1.9. In semimetals and other hosts with few carriers, 46 gave 0.1 to 3.3 times. That leaves out the cases that we call unresolved and ten whose guests lay in another place, and no larger amount was compared. The functionals share these errors, so their spread is no bound on them.", "lab check": "This method narrowly passed its lab check on crystals. r²SCAN (or PBEsol, for three with moments) was off by a factor of 1.32 on average, where our limit for passing is 1.35, against the measured residual resistivities of 21 crystals with 2 to 26% of vacancies or solutes. It gave 0.6 to 1.3 times the measured value, but 3.5 times for one nitride whose perfect crystal is unstable. It put in the right order all ten pairs that differ only in amount, and whose measured values differ by over 20%. None had interstitials or exchanged atoms, and none was of NiAl, TiN, Ru, Mo, Rh or Ir.", "results": {"r²SCAN": {"the residual resistivity, in µΩ·cm": 20.2, "the same from each cell alone, µΩ·cm": [21.1, 19.7, 19.7], "the same from η of 0.2 to 0.6 eV, µΩ·cm": 22.6, "the same for the perfect crystal, which should give zero, µΩ·cm": 0.2, "states at the Fermi level, per eV and atom": 0.38, "the perfect crystal's states there": 0.41}, "PBEsol": {"the residual resistivity, in µΩ·cm": 18.2, "the same from each cell alone, µΩ·cm": [18.7, 18.2, 17.7], "the same from η of 0.2 to 0.6 eV, µΩ·cm": 20.4, "the same for the perfect crystal, which should give zero, µΩ·cm": 0.2, "states at the Fermi level, per eV and atom": 0.4, "the perfect crystal's states there": 0.42}, "LDA": {"the residual resistivity, in µΩ·cm": 18.0, "the same from each cell alone, µΩ·cm": [18.4, 18.0, 17.6], "the same from η of 0.2 to 0.6 eV, µΩ·cm": 20.1, "the same for the perfect crystal, which should give zero, µΩ·cm": 0.2, "states at the Fermi level, per eV and atom": 0.4, "the perfect crystal's states there": 0.42}}, "the methods' range, as % of their mean": 12, "the resistivity over the number of defects for each 100 of all the sites, µΩ·cm": {"r²SCAN": 7.0, "PBEsol": 6.3, "LDA": 6.2}, "each element's rough share of the states at the Fermi level within the atoms' spheres, in r²SCAN, %": {"Ti": 82, "N": 11, "Mo": 6}, "the relaxed cells, in PBEsol": {"density, g/cm³": 5.73, "the perfect crystal's density, g/cm³": 5.51, "swelling over the perfect crystal with as many sites, % by volume (unsure by 0.5 points or more)": 0.3, "the largest principal strain of any cell against the perfect crystal, at equal volumes, % (unsure by up to 2 points)": 0.1, "rms move of the atoms from their sites, Å": 0.03, "shortest and typical distance from an atom of the first element to the nearest of the second, Å": {"Mo–Mo": [2.76, 4.55], "Mo–Ti": [2.85, 2.89], "Mo–N": [2.11, 2.14], "Ti–Ti": [2.9, 2.95], "Ti–N": [2.04, 2.09], "N–N": [2.86, 2.94]}}, "the first cell": {"vectors, Å": [[6.329, -8.434, 6.33], [-10.53, -6.315, -0.004], [4.214, -6.323, -10.541]], "atoms, Å": [["N", -2.09, -16.86, -4.17], ["N", -2.1, -8.42, -8.43], ["N", 6.33, -14.76, -2.17], ["N", 8.44, -12.65, -2.1], ["N", 0.01, -16.93, -2.11], ["N", 2.12, -10.53, -6.32], ["N", 4.22, -8.43, -6.32], ["N", -4.21, -12.65, -6.27], ["N", 0.0, -14.76, -4.27], ["N", 2.11, -12.64, -4.21], ["N", 4.21, -10.54, -4.21], ["N", -4.2, -14.75, -4.23], ["N", 2.17, -14.75, -2.11], ["N", 4.22, -12.64, -2.1], ["N", 6.33, -10.55, -2.11], ["N", -2.15, -14.74, -2.11], ["N", -4.21, -8.43, -6.32], ["N", 4.18, -14.75, 0.01], ["N", 6.33, -12.59, 0.01], ["N", -2.09, -16.86, 0.0], ["N", -2.11, -10.54, -6.33], ["N", -0.01, -8.48, -6.32], ["N", 2.17, -6.32, -6.31], ["N", -6.32, -10.53, -6.32], ["N", -2.09, -12.65, -4.22], ["N", 0.01, -10.53, -4.21], ["N", 2.1, -8.42, -4.27], ["N", 4.21, -6.33, -4.22], ["N", -4.21, -10.53, -4.22], ["N", 0.01, -12.6, -2.11], ["N", 2.12, -10.6, -2.11], ["N", 4.27, -8.43, -2.11], ["N", -4.21, -12.63, -2.11], ["N", 0.01, -14.75, 0.05], ["N", 2.12, -12.64, 0.0], ["N", 4.21, -10.54, 0.0], ["N", -4.2, -14.75, 0.01], ["N", -4.21, -6.32, -4.22], ["N", 4.23, -12.65, 2.11], ["N", 6.33, -10.54, 2.11], ["N", -2.1, -14.74, 2.11], ["N", -2.1, -8.42, -4.23], ["N", 0.01, -6.33, -4.17], ["N", 2.1, -4.22, -4.23], ["N", -6.32, -8.42, -4.23], ["N", -2.1, -10.54, -2.11], ["N", -0.05, -8.42, -2.11], ["N", 2.11, -6.28, -2.11], ["N", -6.32, -10.54, -2.11], ["N", -2.09, -12.64, 0.0], ["N", 0.01, -10.53, 0.0], ["N", 2.11, -8.43, 0.05], ["N", 4.21, -6.33, 0.0], ["N", -4.21, -10.53, 0.01], ["N", 0.0, -12.64, 2.1], ["N", 2.12, -10.54, 2.1], ["N", 4.22, -8.42, 2.11], ["N", -4.21, -12.64, 2.05], ["N", -6.32, -6.32, -2.11], ["N", 2.11, -12.65, 4.22], ["N", 4.22, -10.54, 4.22], ["N", 6.31, -8.52, 4.23], ["N", -4.21, -8.42, -2.11], ["N", -2.1, -6.32, -2.11], ["N", 0.0, -4.21, -2.11], ["N", -8.42, -8.42, -2.11], ["N", -2.1, -8.42, 0.0], ["N", 0.01, -6.33, 0.0], ["N", 2.11, -4.22, 0.01], ["N", -6.32, -8.41, 0.01], ["N", -2.11, -10.54, 2.11], ["N", 0.0, -8.43, 2.11], ["N", 2.12, -6.32, 2.11], ["N", -6.31, -10.53, 2.05], ["N", -2.02, -12.63, 4.23], ["N", 0.01, -10.53, 4.22], ["N", 2.12, -8.43, 4.22], ["N", 4.2, -6.34, 4.22], ["N", 0.02, -16.84, -6.31], ["N", -6.32, -4.21, 0.01], ["N", 6.33, -16.86, -4.21], ["N", 8.44, -14.75, -4.21], ["N", 0.01, -18.97, -4.18], ["N", -4.21, -6.32, 0.0], ["N", -2.1, -4.22, 0.0], ["N", 0.0, -2.1, 0.01], ["N", -8.42, -6.32, -0.05], ["N", -4.21, -8.44, 2.11], ["N", -2.1, -6.32, 2.11], ["N", 0.0, -4.21, 2.1], ["N", -4.2, -14.8, -8.43], ["N", 2.11, -14.76, -6.32], ["N", 4.22, -12.65, -6.33], ["N", 6.24, -10.55, -6.32], ["N", -2.1, -14.66, -6.33], ["N", 2.11, -16.86, -4.22], ["N", 4.22, -14.75, -4.21], ["N", 6.33, -12.64, -4.21], ["N", -2.06, -12.65, -8.45], ["N", 0.0, -10.53, -8.44], ["N", 2.11, -8.43, -8.43], ["N", 4.15, -6.34, -8.45], ["N", -4.2, -10.47, -8.44], ["N", 0.0, -12.64, -6.32], ["Ti", 6.3, -12.64, -6.32], ["Ti", 2.1, -18.97, -4.2], ["Ti", 4.22, -16.87, -4.2], ["Ti", 6.33, -14.75, -4.28], ["Ti", 8.45, -12.64, -4.21], ["Ti", 0.03, -12.64, -8.44], ["Ti", 2.09, -10.54, -8.43], ["Ti", 4.23, -8.42, -8.42], ["Ti", 0.0, -14.71, -6.36], ["Ti", 2.13, -12.65, -6.32], ["Ti", 4.19, -10.54, -6.32], ["Ti", 0.01, -16.86, -4.2], ["Ti", 2.1, -14.76, -4.22], ["Ti", 4.21, -12.64, -4.2], ["Ti", 6.34, -10.54, -4.22], ["Ti", 0.04, -19.02, -2.08], ["Ti", 2.1, -16.8, -2.11], ["Ti", 4.28, -14.75, -2.09], ["Ti", 6.32, -12.66, -2.1], ["Ti", -2.1, -10.54, -8.43], ["Ti", 0.0, -8.42, -8.43], ["Ti", 2.06, -6.32, -8.42], ["Ti", -4.18, -14.78, -6.34], ["Ti", -2.13, -12.61, -6.34], ["Ti", 0.02, -10.56, -6.33], ["Ti", 2.09, -8.41, -6.36], ["Ti", 4.26, -6.33, -6.33], ["Ti", -2.09, -14.77, -4.23], ["Ti", 0.01, -12.65, -4.19], ["Ti", 2.1, -10.52, -4.2], ["Ti", 4.21, -8.43, -4.22], ["Ti", -2.09, -16.85, -2.07], ["Ti", 2.11, -12.7, -2.11], ["Ti", 4.21, -10.53, -2.09], ["Ti", 0.03, -16.85, -0.01], ["Ti", 2.08, -14.75, 0.0], ["Ti", 4.22, -12.64, 0.0], ["Ti", 6.32, -10.51, -0.01], ["Ti", -4.22, -10.53, -6.34], ["Ti", -2.12, -8.43, -6.33], ["Ti", 2.1, -4.23, -6.33], ["Ti", -4.2, -12.65, -4.17], ["Ti", -2.1, -10.53, -4.22], ["Ti", 0.01, -8.42, -4.22], ["Ti", 2.1, -6.33, -4.21], ["Ti", -4.2, -14.75, -2.12], ["Ti", -2.09, -12.64, -2.11], ["Ti", 0.03, -10.49, -2.1], ["Ti", 4.21, -6.32, -2.1], ["Ti", -2.08, -14.74, 0.01], ["Ti", 0.01, -12.63, -0.01], ["Ti", 2.11, -10.52, -0.01], ["Ti", 4.21, -8.44, 0.0], ["Ti", -2.11, -16.86, 2.1], ["Ti", 0.01, -14.75, 2.16], ["Ti", 2.12, -12.66, 2.11], ["Ti", 4.23, -10.54, 2.1], ["Ti", -6.32, -10.54, -4.21], ["Ti", -4.21, -8.41, -4.22], ["Ti", -2.09, -6.32, -4.22], ["Ti", 0.01, -4.23, -4.22], ["Ti", -4.21, -10.52, -2.11], ["Ti", -2.13, -8.43, -2.11], ["Ti", 0.01, -6.32, -2.07], ["Ti", 2.11, -4.19, -2.12], ["Ti", -4.2, -12.65, -0.05], ["Ti", -2.09, -10.54, 0.0], ["Ti", 0.02, -8.44, 0.0], ["Ti", 2.11, -6.32, -0.01], ["Ti", -4.21, -14.72, 2.14], ["Ti", -2.12, -12.63, 2.12], ["Ti", 0.01, -10.54, 2.11], ["Ti", 2.12, -8.42, 2.16], ["Ti", 4.24, -6.31, 2.13], ["Ti", -2.12, -14.73, 4.19], ["Ti", 0.03, -12.64, 4.22], ["Ti", 2.11, -10.54, 4.22], ["Ti", 4.23, -8.46, 4.21], ["Ti", -6.3, -8.43, -2.11], ["Ti", -4.2, -6.32, -2.11], ["Ti", -2.12, -4.2, -2.11], ["Ti", 0.0, -2.13, -2.1], ["Ti", -6.32, -10.53, -0.04], ["Ti", -4.21, -8.42, 0.02], ["Ti", -2.1, -6.32, -0.01], ["Ti", 0.01, -4.22, -0.01], ["Ti", -4.22, -10.55, 2.13], ["Ti", -2.11, -8.44, 2.12], ["Ti", -0.01, -6.32, 2.09], ["Ti", 2.14, -4.25, 2.14], ["Ti", -2.08, -10.54, 4.22], ["Ti", 0.01, -8.43, 4.21], ["Ti", -8.42, -8.43, 0.01], ["Ti", -6.33, -6.31, -0.02], ["Ti", -4.21, -4.22, 0.0], ["Ti", -2.1, -2.11, 0.01], ["Ti", -4.19, -14.74, 6.31], ["Ti", -6.31, -8.44, 2.12], ["Mo", -2.15, -16.8, -6.33], ["Mo", -4.22, -12.63, -8.43], ["Mo", 0.0, -14.77, -2.11], ["Mo", 0.02, -6.32, -6.33], ["Mo", 2.11, -8.45, -2.11], ["Mo", -4.15, -12.7, 4.2]]}, "run_times": ["relaxations with the learned potential PET-MAD, and not DFT, 4 runs (208 atoms): 30 to 43 s each on 4 vCPUs (AMD EPYC).", "PBEsol relaxation, in VASP, 4 runs (208 atoms): 1,105 to 3,483 s each on 32 vCPUs (AMD EPYC).", "r²SCAN single point with optical matrix elements, in VASP, 6 runs (208 atoms): 1,682 to 2,574 s each on 32 vCPUs (AMD EPYC).", "PBEsol single point with optical matrix elements, in VASP, 6 runs (208 atoms): 1,596 to 2,740 s each on 32 vCPUs (AMD EPYC).", "LDA single point with optical matrix elements, in VASP, 6 runs (208 atoms): 1,536 to 2,301 s each on 32 vCPUs (AMD EPYC, Intel Xeon)."]}